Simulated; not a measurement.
{"formula": "Rb2NaNpCl6", "space_group": "P2_1/c", "property": "refractive index and optical absorption", "method": {"name": "r²SCAN+rVV10 by independent particles, moved to HSE06's gap, without excitons, local fields, phonons or spin–orbit coupling", "program": "dft", "known_error": "We have no test on magnets, and in our tests on 54 other crystals with direct gaps over 1.2 eV, it missed the refractive index measured below the gap by 3% on average."}, "notes": ["Spin–orbit coupling, which is left out, splits a partly filled f shell, and may change the gap and this spectrum markedly.", "The onsets share the error of HSE06's gap. We have no test on such magnets, and in our tests on four magnetic dioxides of actinides HSE06 missed the measured gap by 0.3 eV on average.", "Coordinates of k are in the reciprocal axes of the conventional cell.", "The remaining notes are on the crystal's structure and ground state.", "A partly filled 5f shell has several states in r²SCAN, and a calculation can end in one that is up to 0.1 eV per atom above the lowest, with another gap and another ranking of the magnetic orders.", "The ground state's moments on neptunium are the spins alone, without the orbital moments that spin–orbit coupling brings. The real moments on neptunium, and their order, may be quite different, or they may vanish.", "r²SCAN puts the filled 5f levels of neptunium too high and the empty ones too low, so the real gap may be much wider than r²SCAN's, as it was by 1.5 to 2 eV in our tests of three dioxides.", "With spin–orbit coupling a gap in r²SCAN+rVV10 is usually too narrow, so it needn't be nearer the real one than the gap without.", "r²SCAN+rVV10 can choose the wrong magnetic order, or give one to a crystal that really has none."], "caution": "Some of these results are doubtful; see the notes after them.", "values": {"refractive_index_at_long_wavelengths": 1.63, "electronic_permittivity": 2.66, "refractive_index_at_589_nm": 1.65, "refractive_index_at_589_nm_by_polarisation": {"at 12° from a": 1.64, "at 47° from c": 1.65, "along b": 1.66}, "birefringence_at_long_wavelengths": 0.015, "birefringence_at_589_nm": 0.018, "abbe_number": 45, "onset_of_direct_absorption_at_1_per_μm_eV": 4.98, "onset_above_band_gap_eV": 1.16, "onset_of_direct_absorption_at_10_per_μm_eV": 5.05, "direct_absorption_at_589_nm_per_μm": 0, "efficiency_of_an_ideal_solar_cell_0.5_μm_thick_by_direct_absorption_percent": 0.0}, "structure": {"cell": {"a": 7.322, "b": 7.733, "c": 12.852, "beta": 124.18}, "sites": [["Rb", "4e", 0.2299, 0.065, 0.7509], ["Na", "2a", 0, 0, 0], ["Np", "2d", 0.5, 0, 0.5], ["Cl", "4e", 0.1542, 0.1991, 0.4561], ["Cl", "4e", 0.2675, 0.7023, 0.4615], ["Cl", "4e", 0.3308, 0.0202, 0.2496]], "relaxed_in": "r²SCAN+rVV10", "starting_structure": "a calculated one from the Alexandria database"}, "ground_state": {"method": "r²SCAN+rVV10", "program": "dft", "energy_above_hull_meV_per_atom": 32, "magnetic_order": "ferromagnetic", "kind_of_order_is_decided_in_this_method": false}, "notes_on_the_results": {"notes": ["Every transition is moved up by 1.92 eV, which makes the least direct gap 3.82 eV, as in HSE06. That is also its band gap.", "The transition across r²SCAN+rVV10's least direct gap, at the zone-boundary point k = (0.5, 0, 0), is forbidden or nearly so: its Kane energy 2|p|²/m is under 0.01 eV. No transition at that point up to 3.0 eV higher has a mean Kane energy of 1 eV.", "Direct absorption that is under 1 per μm, but can still matter in a thick piece, begins at the least direct gap of 3.82 eV.", "Some polarisation reaches 1 per μm at 4.97 eV, and at 5.13 eV all of them do, a spread of 0.17 eV. The first polarisation lies along b and the last at 12° from a, 90° apart.", "Up to 11 eV, the mean ε₂, smoothed by 0.1 eV, has peaks of 1.3 at 5.3 eV, 0.51 at 7.1 eV and 3.2 at 8.8 eV.", "The shift exceeds the gap that it corrects, so the strength of the absorption near the edge is uncertain. Where that absorption is strong, the index is uncertain too, even at long wavelengths. In a magnet one shift for all transitions is crude, and those within an ion's own shell, which colour many such crystals, are missing. With Np, spin–orbit coupling could lower the edge by anything from almost nothing to about 1.2 eV, and no value from this spectrum is corrected for that. If p, d or f levels of Np form a band edge, spin–orbit coupling mixes them, which can brighten a weak or forbidden transition, though not one that parity forbids, and can shrink the spread between polarisations. r²SCAN+rVV10 misplaces the f levels of Np, so the transitions from or to them are unreliable.", "The remaining notes are on the crystal's structure and ground state.", "The magnetic order is undecided, since the lowest states are too close to rank with confidence. The spins lie 7.3 Å or more apart and hardly couple, so they would be paramagnetic at all but the lowest temperatures."]}, "run_times": {"this_property": ["HSE06 single point with band energies (20 atoms, 12 k-points, bands at 6 k-points, spin-polarised): 14 min on 16 vCPUs (Intel Xeon).", "HSE06 single point with band energies (20 atoms, 12 k-points, bands at 6 k-points, spin-polarised): 7.8 min on 32 vCPUs (Intel Xeon).", "PBEsol+U single point, 3 runs (20 atoms, 4 k-points, spin-polarised): 27 s to 2.4 min each on 4 vCPUs (Intel Xeon), summing to 4.3 min.", "PBEsol+U search for the lowest filling of the orbitals (20 atoms, 4 k-points, spin-polarised, light settings): 7.2 min on 4 vCPUs (Intel Xeon).", "r²SCAN+rVV10 single point with independent-particle optics, 2 runs (20 atoms, 64 k-points, spin-polarised): 4.8 min (1 k-point for the optics, 62 empty bands) and 37 min (130 empty bands, k·p interpolation between the k-points) on 16 vCPUs (Intel Xeon).", "Together these used 20 vCPU-hours."]}}